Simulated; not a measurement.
{"formula": "MgCo4O8", "space_group": "C2/m", "property": "Bader charges", "method": {"name": "r²SCAN+U (U = 2.3 eV on Co), with Bader's analysis of the density", "program": "our DFT code", "known_error": "In our tests on over 100 crystals, our DFT code's and VASP's mean charges of an element differed by 0.01 e in the median, and by about 0.3 e at most, in perchlorates, where our DFT code's match a calculation with all the electrons."}, "notes": ["Sites are numbered by element in the order of the structure's list, and are given only where an element's atoms differ by 0.05 e or more.", "A Bader charge is not an oxidation state: in a salt it's usually smaller, and in an alloy it also counts how the atoms share the space.", "Our own script averages the atoms' charges, and gives any maximum of the density on a bond between two like atoms of a non-metal or metalloid to those atoms.", "The remaining notes are on the crystal's structure and ground state.", "In our tests on oxides, the gap in r²SCAN with a U missed measured ones by 0.5 eV on average, and was about as often too wide as too narrow.", "r²SCAN+U can choose the wrong magnetic order, or give one to a crystal that really has none."], "caution": "The crystal's structure or ground state is in some doubt; see the notes after the results.", "structure": {"cell": {"a": 9.862, "b": 5.681, "c": 5.585, "beta": 126.13}, "sites": [["Mg", "2a", 0, 0, 0], ["Co", "2b", 0, 0.5, 0], ["Co", "2d", 0, 0.5, 0.5], ["Co", "4e", 0.25, 0.25, 0], ["O", "4i", 0.2581, 0, 0.2317], ["O", "4i", 0.261, 0, 0.7949], ["O", "8j", 0.0164, 0.271, 0.7706]], "relaxed_in": "r²SCAN+U (U = 2.3 eV on Co)", "starting_structure": "a calculated one from the Materials Project"}, "values": {"mean_charges_e": {"Mg": 1.77, "Co": 1.58, "O": -1.01}, "charges_of_unlike_sites_e": {"Co1": 1.48, "Co2": 1.57, "Co3": 1.64, "O1": -1.04, "O2": -0.88, "O3": -1.06}, "mean_basin_volumes_Å3": {"Mg": 4.6, "Co": 6.9, "O": 11.8}}, "ground_state": {"method": "r²SCAN+U", "program": "our DFT code", "energy_above_hull_meV_per_atom": 113, "magnetic_order": "antiferromagnetic"}, "notes_on_the_results": {"notes": ["The remaining notes are on the crystal's structure and ground state.", "The crystal's structure is within 0.1 Å of space group R-3m.", "Another structure of this formula, one from the Materials Project in space group C2, lies 19 meV per atom below the crystal."]}, "run_times": {"this_property": ["Our DFT code, r²SCAN+U single point with Bader charges (26 atoms, 180 k-points, spin-polarised): 4.4 min on 16 vCPUs (Intel Xeon)."]}}